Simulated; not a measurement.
{"formula": "BaSr3Ti4O12", "space_group": "P4/mmm", "property": "large polarons", "method": {"name": "r²SCAN, by Fröhlich's model and Feynman's solution of it, from the band masses, the Born charges and the vibrations at Γ", "program": "dft", "known_error": "In our tests on six simple semiconductors and halides, the electrons' coupling lay within 20% of the value that follows from measurements in five (listed by Devreese, arXiv:cond-mat/0004497) and was half of it in CuCl (whose measured phonon we took from memory), and holes, edges of d or f bands and compounds of Pb, Bi or Po weren't tested."}, "notes": ["The remaining notes are on the crystal's structure and ground state.", "The gap in r²SCAN is typically 20 to 30% too narrow, by our tests."], "caution": "Some of these results are doubtful; see the notes after them.", "values": {"electron_frohlich_coupling": null, "electron_polaron_binding_meV": null, "electron_polaron_mass_m_e": null, "hole_frohlich_coupling": null, "hole_polaron_binding_meV": null, "hole_polaron_mass_m_e": null, "mean_longitudinal_polar_phonon_meV": null}, "structure": {"cell": {"a": 3.929, "c": 15.716}, "sites": [["Ba", "1a", 0, 0, 0], ["Sr", "1b", 0, 0, 0.5], ["Sr", "2g", 0, 0, 0.2524], ["Ti", "2h", 0.5, 0.5, 0.1288], ["Ti", "2h", 0.5, 0.5, 0.3762], ["O", "1c", 0.5, 0.5, 0], ["O", "1d", 0.5, 0.5, 0.5], ["O", "2h", 0.5, 0.5, 0.2522], ["O", "4i", 0, 0.5, 0.1305], ["O", "4i", 0, 0.5, 0.3762]], "relaxed_in": "r²SCAN", "starting_structure": "a calculated one from the Materials Project"}, "ground_state": {"method": "r²SCAN", "program": "dft", "energy_above_hull_meV_per_atom": 4, "magnetic_order": "none"}, "notes_on_the_results": {"notes": ["A vibration at Γ is imaginary, at 133i cm⁻¹, so the crystal would distort. That vibration's kinetic energy is 60% O and 37% Ti. The model can't be solved with that vibration. ε∞, which doesn't depend on the vibrations, is 5.74."]}, "run_times": {"this_property": ["r²SCAN DFPT Γ-point phonons, permittivity and Born charges with their ground state (20 atoms, 64 k-points, further k-points of its own for the field's response): 61 s on 16 vCPUs (AMD EPYC).", "r²SCAN single point with band energies, 2 runs (20 atoms, 32 k-points, bands at 49 k-points): 10 s each on 16 vCPUs (AMD EPYC).", "Together these used 22 vCPU-minutes."]}}